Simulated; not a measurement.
{"formula": "VNiRhPd", "space_group": "I-4m2", "property": "magnetocrystalline anisotropy and orbital moments", "method": {"name": "r²SCAN with spin–orbit coupling, in the projected form, by second variation, summed by tetrahedra", "program": "dft", "known_error": "On 20 ferromagnetic metals in our tests, given their measured structures and orders, it had the measured easy direction for 16 and the anisotropy constant within a factor of two for 10, but another order can reverse its sign. r²SCAN has no unique form for spins that can tilt. On 60 random magnets with small cells, in the DFT code but with smearing, older PAW data and coarser k-meshes, the spin–orbit part in its multicollinear form, which we trust less, differed from the projected form's by a median of 21%, and had the other sign for 6. In the projected form, second variation came within 10% of self-consistent runs for 56 of the 58 of those that had both."}, "notes": ["In the calculated order, spins are opposed in all of the Ni–V pairs at 2.68 Å and in none of the Ni–Ni pairs at 3.64 Å. The real crystal's pattern can be another.", "The anisotropy is for 0 K, and includes the dipolar energy. We haven't tested the orbital moments against measurements.", "The remaining notes are on the crystal's structure and ground state.", "r²SCAN can give a metal moments that are too large, or that the real one lacks, and can choose the wrong order."], "structure": {"cell": {"a": 3.636, "c": 7.878}, "sites": [["V", "2a", 0, 0, 0], ["Ni", "2c", 0, 0.5, 0.25], ["Rh", "2b", 0, 0, 0.5], ["Pd", "2d", 0, 0.5, 0.75]], "relaxed_in": "r²SCAN", "starting_structure": "a calculated one from the Alexandria database"}, "values": {"anisotropy_constant_MJ_per_m3": -0.86, "anisotropy_energy_meV_per_magnetic_atom": -0.14, "easy_plane_at_right_angles_to": "c", "direction_is_clear_of_the_k_point_error": true, "spin_magnetisation_T": 0.05, "orbital_moments_μB": {"spins along c": {"V": -0.018, "Ni": 0.051, "Rh": 0.036, "Pd": 0.015}, "spins along a": {"V": -0.01, "Ni": 0.04, "Rh": 0.047, "Pd": 0.011}}}, "ground_state": {"method": "r²SCAN", "program": "dft", "energy_above_hull_meV_per_atom": 95, "magnetic_order": "ferrimagnetic"}, "notes_on_the_results": {"notes": ["Spin–orbit coupling is added to the collinear state by second variation. In r²SCAN the spin moments within atomic spheres are V −0.78, Ni 0.63, Rh 0.39, Pd 0.16 μB. The magnetic atoms are taken to be those of V and Ni.", "The spins lie in the plane at right angles to c. Along c they cost 0.140 meV per magnetic atom more, so K = −0.86 MJ/m³, to within about 0.05 from the k-points and how they are summed.", "In meV per magnetic atom, the energy along a less that along c is made of −0.123 from spin–orbit coupling in second variation with smearing, −0.015 from removing the smearing and −0.001 from the dipolar fields between the atoms (without a sample's shape). Half the change in each element's spin–orbit energy is V +0.020, Ni −0.073, Rh −0.007, Pd −0.071. That splits what two elements cause together equally between them, and would add up to the first part if second order were exact.", "Orbital moments are means over a site's atoms, projected on orthogonalised (Löwdin) atomic orbitals, in second variation, and positive where parallel to the atom's spin.", "The anisotropy field 2|K|/M would be 40.8 T, but no field, magnetic hardness or energy product is given as a value where μ₀M is under 0.2 T.", "The dipolar part is summed over the spin density of the run without spin–orbit coupling. It leaves out each atom's field on itself, taking an atom to be all the points that lie nearest to it.", "In its projected form, r²SCAN sees the spin density only along the direction that is being tested, so a tilt of the spins away from that direction has no exchange field.", "The finest k-mesh has 23,328 points. The directions' energies are summed on it by tetrahedra, which have no smearing but converge more slowly with the k-mesh. The density, the spin and orbital moments and the elements' shares have a Gaussian smearing of 0.1 eV. The PAW data and the cutoff, of 528 eV, are the defaults of the DFT code."]}, "run_times": {"this_property": ["r²SCAN single point (4 atoms, 864 k-points, spin-polarised): 16 s on 4 vCPUs (Intel Xeon).", "NumPy and SciPy, dipolar sum over the spin density: 1 s on 4 vCPUs (Intel Xeon).", "r²SCAN single point with force-theorem magnetic anisotropy, continued from the converged state, 2 runs (4 atoms, 864 k-points, spin-polarised): 1.8 min (6,912-point k-mesh for the non-self-consistent bands) and 4.7 min (23,328-point k-mesh for the non-self-consistent bands) on 4 vCPUs (Intel Xeon).", "Together these used 27 vCPU-minutes."]}}